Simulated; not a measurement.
{"formula": "LiBa2Al(CN2)4", "space_group": "P2_12_12_1", "property": "spin–orbit splittings at the band edges", "method": {"name": "r²SCAN with spin–orbit coupling", "program": "dft", "known_error": "In our tests on 11 semiconductors with no atom heavier than tellurium, r²SCAN's split-off energies were typically 5% under the measured ones (in Carrier and Wei, arXiv:cond-mat/0403409), while its gaps are usually too narrow, and its spin splittings have had only one test against measurement (Sakano et al., arXiv:1205.3005)."}, "notes": ["The bands, and so the gap, were made self-consistent with spin–orbit coupling, with no atom moved.", "Coordinates of k are in the reciprocal axes of the conventional cell.", "The remaining notes are on the crystal's structure and ground state.", "The gap in r²SCAN is typically 20 to 30% too narrow, by our tests."], "structure": {"cell": {"a": 6.89, "b": 11.814, "c": 11.886}, "sites": [["Li", "4a", 0.034, 0.1261, 0.1696], ["Ba", "4a", 0.2055, 0.8773, 0.4134], ["Ba", "4a", 0.2139, 0.3794, 0.5936], ["Al", "4a", 0.0274, 0.6222, 0.8331], ["C", "4a", 0.1606, 0.4182, 0.8768], ["C", "4a", 0.1597, 0.9236, 0.1107], ["C", "4a", 0.2206, 0.672, 0.6417], ["C", "4a", 0.2344, 0.1802, 0.3645], ["N", "4a", 0.0593, 0.989, 0.0589], ["N", "4a", 0.0744, 0.4978, 0.9246], ["N", "4a", 0.1081, 0.6014, 0.6857], ["N", "4a", 0.1209, 0.1071, 0.3377], ["N", "4a", 0.1459, 0.7471, 0.8958], ["N", "4a", 0.169, 0.2624, 0.0978], ["N", "4a", 0.2378, 0.1438, 0.6656], ["N", "4a", 0.2425, 0.3418, 0.8296]], "relaxed_in": "r²SCAN", "starting_structure": "a calculated one from the Materials Project"}, "values": {"r²SCAN_gap_without_the_coupling_eV": 4.59, "r²SCAN_gap_with_the_coupling_eV": 4.59, "valence_top_at": "near k = (0.46, 0, 0)", "conduction_bottom_at": "Γ", "valence_spin_splitting_meV": 1, "conduction_spin_splitting_meV": 0, "conduction_spin_splitting_coefficient_α_eV_Å": "under 0.05"}, "ground_state": {"method": "r²SCAN", "program": "dft", "energy_above_hull_meV_per_atom": 0, "magnetic_order": "none"}, "notes_on_the_results": {"notes": ["Without the coupling, the conduction edge at Γ has three levels within 100 meV. With it, the second pair of levels there lies 69 meV higher than the first, and the third 100 meV higher. The closest fit to one threefold level has a split-off energy of 9.6 meV. That doesn't count as a value, since unrelated levels can fit so small an energy by chance.", "Without the coupling, the valence edge isn't a threefold level that lies clear of the other bands, so it gets no split-off energy.", "Spins at the valence edge: the band's two branches lie within 1 meV of each other. The edge lies 0.038 Å⁻¹ from the zone-boundary point k = (0.5, 0, 0), where time reversal makes them meet, and 4.8 meV higher than the band there. That is more than the splitting, so the edge has been moved by something else, and no linear coefficient describes it.", "Spins at the conduction edge: the band's two branches lie within 1 meV of each other. Near Γ they have no splitting that is linear in k, or one with a coefficient under 0.05 eV Å. The fit gives about 0.008, which is too small to be resolved here."]}, "run_times": {"this_property": ["r²SCAN+SOC single point with band energies (64 atoms, 12 k-points, with a search for the band edges over many further k-points): 11 min on 16 vCPUs (AMD EPYC)."]}}